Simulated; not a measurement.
{"formula": "LaRuIrSi2", "space_group": "I-4m2", "property": "Mössbauer parameters", "of": {"nucleus": "99Ru"}, "method": {"name": "r²SCAN", "program": "dft", "known_error": "In our tests its isomer shifts missed 11 measured ones by 0.06 mm/s on average, of a range of 1.9."}, "notes": ["The parameters are for atoms at rest. Velocities are for the γ ray of 89.4 keV. The coupling is eQVzz, for the excited level's tabulated quadrupole moment Q of +231 mb (Stone, IAEA, INDC(NDS)-0833, 2021).", "The isomer shift is against Ru metal, from the density at the nucleus by a straight line that is fitted to the measured shifts of 11 sites. Four of those are complex ions, which we calculated in salts of our own choice. We haven't compared this nucleus's calculated couplings with measured ones.", "Spin–orbit coupling is left out, which can move the gradients at and beside Ir. In our tests it moved some heavy elements' by next to nothing, and Bi's in Bi₂Se₃ by over half."], "values": {"sites": {"Ru": {"isomer_shift_mm_per_s": -0.35, "quadrupole_coupling_mm_per_s": 0.02, "Vzz_1e21_V_per_m2": 0.32, "asymmetry": 0, "Vzz_axis": "along c"}}}, "structure": {"cell": {"a": 4.182, "c": 10.151}, "sites": [["La", "2a", 0, 0, 0], ["Ru", "2c", 0, 0.5, 0.25], ["Ir", "2d", 0, 0.5, 0.75], ["Si", "4e", 0, 0, 0.3648]], "relaxed_in": "r²SCAN", "starting_structure": "a calculated one from the Open Quantum Materials Database"}, "ground_state": {"method": "r²SCAN", "program": "dft", "energy_above_hull_meV_per_atom": 0, "magnetic_order": "none"}, "notes_on_the_results": {"notes": ["By Löwdin's projections, Ru's d orbitals hold 7.52 electrons, and dxy + dx²−y² − (dxz + dyz)/2 − dz² is −0.21, with z along the axis of Vzz. These counts move charge from anions to cations, so they compare only between sites with like neighbours, and to about 0.03 electron. A positive imbalance makes Vzz more positive, but uneven p orbitals, which aren't counted, often outweigh it."]}, "run_times": {"this_property": ["r²SCAN single point with electric field gradients, 2 runs (5 atoms): 20 s (2,025 k-points) and 34 s (4,608 k-points) on 4 vCPUs (AMD EPYC).", "r²SCAN single point (5 atoms, 972 k-points): 14 s on 4 vCPUs (AMD EPYC).", "Together these used 4.5 vCPU-minutes."]}}